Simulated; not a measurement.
{"material": "amorphous SiO₂/largely crystalline HfO₂ with an oxide layer of 50% Tb and 50% Tm", "family": "dipole layers between amorphous silica and largely crystalline hafnia", "design": {"dopant": "Tb", "codopant": "Tm", "share": 50}, "added_cations_1e14_per_cm2": {"Tb": 3.63, "Tm": 3.63}, "method": "Learned potentials made this structure. NEP89 quenched the two films, and PET-MAD relaxed them, and then, with every mass set to 25 u, melted the middle of the stack at 5000 K, held it at 3200 K for 4.5 ps, cooled it to 1400 K in 9 ps and then to 100 K, and relaxed it. r²SCAN in our DFT code at 500 eV (PAW, Γ point, dipole correction) then relaxed it for up to 12 steps, towards 0.12 eV/Å. Atoms tagged 0 stayed where the potentials put them, and those tagged 2 moved as one body. The undoped stacks' and crystalline oxides' values were calculated beforehand in our DFT code, with the same PAW files. A threshold shift is the vacuum step of a blank, which is the same stack with a layer of HfO₂, less this stack's. The learned potential is poor for open 4f shells, so it melted Y in place of Tb, and only the DFT relaxation tells the two apart. There Tb is trivalent, with its 4f electrons held in the core, so their levels are left out of the gap. The learned potential is poor for open 4f shells, so it melted Lu in place of Tm, and only the DFT relaxation tells the two apart. There Tm is trivalent, with its 4f electrons held in the core, so their levels are left out of the gap.", "check_against_measurements": "This method missed its check: for six elements, differences between mean shifts were 0.32 V off, where 0.25 was allowed and predicting no change gives 0.44. That supports a large change's direction, and not its size. The other quantities are unchecked. No measured shift was compared for Tb. No measured shift was compared for Tm.", "limits": "There is no silicon channel, gate metal or fixed charge, and the layer was put at the interface by hand. The potentials have no explicit long-range electrostatics. PET-MAD's energies favour large dipoles more than r²SCAN's do, so it probably exaggerates differences between layers. The slab's free faces can set its gap. The melt's height is fixed by an assumed volume for each oxide, which the added thickness mostly repeats.", "note": "This is one small glass. Its step scatters from glass to glass by 0.6 to 1.2 V, depending on the layer, so only the mean of many is a prediction. A state's shares are as our DFT code divides it among the atoms, and another division would give other shares.", "caution": "Some of these results are doubtful; see the notes after them.", "zero_of_the_shifts": "The blank only adds HfO₂ to HfO₂, which should shift nothing, yet its vacuum step lies 0.26 ± 0.05 V from that of the stack with no layer, for an unknown cause. So the zero of these shifts is unsure by about that much, and those from the blank were mostly more negative than the measured ones.", "threshold_shift_of_all_cells_V": {"mean": -0.295, "standard_error": 0.077, "cells": 128, "mean_from_the_stack_with_no_layer": -0.03}, "r2SCAN": {"vacuum_step_hafnia_less_silica_eV": -1.728, "slab_gap_eV": 3.926, "highest_filled_state_shares": {"Si": 0.02, "O": 0.95, "Hf": 0.0, "Tm": 0.0, "Tb": 0.02}, "lowest_empty_state_shares": {"Si": 0.0, "O": 0.43, "Hf": 0.56, "Tm": 0.01, "Tb": 0.0}, "threshold_shift_V": -0.364, "largest_force_left_eV_per_angstrom": 0.106, "dopants": {"Tb": {"effective_coordination_number": 5.59, "oxygen_bond_angstrom": 2.294, "share_of_its_oxygens_on_Si": 0.5, "share_of_its_oxygens_on_Hf": 0.59}, "Tm": {"effective_coordination_number": 6.15, "oxygen_bond_angstrom": 2.268, "share_of_its_oxygens_on_Si": 0.27, "share_of_its_oxygens_on_Hf": 0.82}}, "Si_O_Si_bridges": 41, "oxygens_on_one_Si": 14, "O_O_bonds": 0}, "structure_from_the_learned_potentials": {"cell_angstrom": [10.5, 10.5, 29.0], "elements": "Si O Si Si Si O O O O Si O O Si O O O O O Si O O Si O O Si Si O Si O Si O O O O Si O O Si O Si O O O Si Si O Si Si Si O Si O O O Si O O O O O O O O Si O O O O O Si O O O Hf Hf Hf Hf Hf Hf O Hf O Hf O O O O O Hf Hf O O O O Hf O O O Hf O O O O O Hf O O O O Hf Hf Hf Hf O O O O O O O O Hf O Hf O O O Hf O O O O Hf O O O O Hf O Hf O O Hf O O Tm Tm O O O O Tm O O Tm O O O O Tb Tb O Tb Tb", "tags": "11110110001110111110001100100110001001000111100100111100011001000011011112122121111121212221122221111212121121221211221111211221112211222222122211111111111111111111", "positions_angstrom": [[10.434, 5.571, 13.777], [7.294, 1.964, 13.91], [6.377, 9.602, 11.117], [2.602, 7.844, 9.322], [8.864, 7.868, 6.314], [10.096, 2.369, 12.041], [1.09, 0.926, 13.798], [5.533, 2.681, 6.651], [7.373, 4.471, 6.011], [2.384, 2.802, 8.866], [2.93, 9.668, 13.016], [9.266, 3.999, 10.223], [3.926, 1.667, 16.929], [10.433, 10.126, 8.542], [3.208, 9.357, 9.367], [9.138, 1.422, 9.759], [9.685, 7.752, 10.257], [3.261, 1.603, 9.621], [8.269, 7.557, 9.436], [9.747, 3.645, 5.362], [7.304, 3.575, 8.455], [9.928, 2.061, 5.742], [5.273, 2.414, 16.36], [0.893, 4.233, 13.93], [4.35, 5.27, 8.771], [6.373, 3.944, 7.161], [1.83, 7.452, 10.706], [0.784, 9.171, 7.53], [3.167, 4.187, 8.652], [0.369, 7.725, 11.396], [0.066, 6.528, 12.484], [6.188, 0.344, 5.632], [8.029, 0.079, 7.478], [1.421, 7.861, 8.215], [10.06, 2.602, 10.477], [2.064, 2.247, 7.403], [4.922, 0.519, 7.985], [5.142, 4.176, 11.722], [10.311, 8.581, 6.393], [8.949, 4.845, 6.144], [3.718, 6.763, 8.85], [8.989, 4.942, 14.144], [6.119, 5.477, 15.567], [8.462, 4.604, 8.998], [4.081, 0.239, 9.323], [1.906, 10.106, 6.846], [2.13, 1.106, 6.27], [6.375, 1.452, 12.666], [5.07, 1.144, 6.485], [5.334, 5.141, 7.502], [4.514, 9.556, 13.368], [7.218, 0.256, 11.899], [5.861, 5.344, 12.563], [7.834, 6.004, 9.552], [7.746, 10.481, 5.872], [3.649, 1.097, 5.686], [9.071, 6.394, 5.638], [5.047, 4.783, 10.174], [2.956, 1.309, 15.699], [9.815, 1.931, 7.371], [0.899, 1.515, 5.271], [6.444, 10.108, 15.709], [9.45, 4.824, 7.701], [9.256, 0.728, 8.31], [8.181, 7.773, 7.798], [7.981, 8.925, 5.432], [5.239, 10.467, 10.401], [3.735, 3.712, 12.39], [8.751, 1.072, 5.155], [1.336, 9.84, 13.416], [7.222, 8.576, 10.198], [1.029, 2.848, 9.768], [0.474, 6.318, 15.177], [7.137, 9.223, 23.416], [3.398, 10.304, 19.715], [8.887, 6.639, 22.317], [5.385, 1.388, 22.315], [3.763, 6.698, 19.339], [5.385, 6.637, 22.318], [3.0, 4.292, 15.678], [7.151, 0.736, 19.607], [9.003, 1.283, 20.196], [1.122, 4.616, 16.248], [4.396, 8.641, 19.246], [1.884, 0.018, 23.786], [9.098, 0.495, 15.467], [0.14, 5.231, 21.838], [1.899, 6.516, 20.206], [0.136, 9.226, 23.417], [1.885, 6.638, 22.322], [0.132, 10.48, 21.833], [9.156, 4.058, 19.83], [4.277, 0.37, 17.837], [3.634, 10.475, 21.831], [0.136, 3.974, 23.419], [7.137, 2.5, 22.027], [1.883, 2.824, 23.842], [5.668, 6.66, 20.242], [7.274, 4.49, 19.829], [1.623, 9.395, 19.707], [8.923, 6.641, 20.14], [8.887, 8.075, 23.844], [2.239, 1.458, 20.223], [5.385, 0.016, 23.788], [7.29, 7.599, 19.397], [0.137, 7.756, 22.027], [0.438, 2.72, 16.062], [4.403, 4.702, 19.167], [8.884, 0.017, 23.792], [3.1, 3.271, 19.839], [8.887, 1.388, 22.316], [3.636, 9.224, 23.415], [10.289, 10.118, 19.579], [1.886, 8.078, 23.845], [6.866, 8.375, 17.647], [8.313, 9.348, 19.697], [7.138, 10.474, 21.831], [3.635, 7.75, 22.03], [5.226, 1.08, 20.238], [0.185, 0.915, 18.163], [7.75, 0.667, 17.708], [8.183, 9.236, 16.288], [0.135, 2.508, 22.024], [7.067, 1.53, 15.93], [7.245, 5.708, 18.278], [7.137, 7.75, 22.028], [8.883, 5.266, 23.788], [1.038, 7.901, 16.542], [4.165, 6.724, 17.407], [8.177, 3.169, 16.309], [5.386, 2.824, 23.841], [3.632, 5.223, 21.835], [0.187, 5.498, 19.451], [7.011, 2.744, 19.038], [7.133, 5.224, 21.833], [3.635, 2.501, 22.028], [5.384, 5.265, 23.791], [3.634, 3.972, 23.418], [8.887, 2.825, 23.844], [1.883, 1.39, 22.313], [1.356, 3.922, 19.473], [5.386, 8.075, 23.842], [7.136, 3.972, 23.416], [1.886, 5.267, 23.798], [0.897, 9.099, 14.805], [8.129, 5.407, 16.199], [4.706, 4.69, 16.904], [3.277, 2.749, 17.933], [0.485, 9.146, 12.197], [6.01, 2.726, 11.745], [10.004, 8.816, 17.415], [9.362, 2.649, 18.113], [5.048, 0.637, 13.326], [9.94, 4.8, 17.545], [0.89, 0.527, 16.144], [4.665, 8.491, 14.588], [5.552, 8.753, 12.292], [8.056, 7.558, 15.221], [1.436, 6.232, 17.661], [2.644, 2.805, 13.919], [9.574, 2.482, 14.086], [2.428, 9.15, 16.918], [4.708, 8.85, 16.852], [6.239, 6.863, 13.93]]}, "structure_after_r2SCAN": {"cell_angstrom": [10.5, 10.5, 29.0], "elements": "Si O Si Si Si O O O O Si O O Si O O O O O Si O O Si O O Si Si O Si O Si O O O O Si O O Si O Si O O O Si Si O Si Si Si O Si O O O Si O O O O O O O O Si O O O O O Si O O O Hf Hf Hf Hf Hf Hf O Hf O Hf O O O O O Hf Hf O O O O Hf O O O Hf O O O O O Hf O O O O Hf Hf Hf Hf O O O O O O O O Hf O Hf O O O Hf O O O O Hf O O O O Hf O Hf O O Hf O O Tm Tm O O O O Tm O O Tm O O O O Tb Tb O Tb Tb", "tags": "11110110001110111110001100100110001001000111100100111100011001000011011112122121111121212221122221111212121121221211221111211221112211222222122211111111111111111111", "positions_angstrom": [[10.585, 5.609, 13.65], [7.455, 1.976, 13.776], [6.44, 9.63, 11.022], [2.627, 7.861, 9.293], [8.864, 7.868, 6.314], [10.196, 2.336, 11.976], [1.304, 0.946, 13.651], [5.533, 2.681, 6.651], [7.373, 4.471, 6.011], [2.384, 2.802, 8.866], [3.065, 9.642, 12.825], [9.258, 3.993, 10.224], [4.176, 1.748, 16.751], [10.433, 10.126, 8.542], [3.222, 9.373, 9.344], [9.12, 1.428, 9.745], [9.724, 7.774, 10.2], [3.252, 1.605, 9.635], [8.301, 7.549, 9.412], [9.747, 3.645, 5.362], [7.304, 3.575, 8.455], [9.928, 2.061, 5.742], [5.514, 2.488, 16.164], [1.074, 4.296, 13.782], [4.35, 5.27, 8.771], [6.373, 3.944, 7.161], [1.888, 7.458, 10.678], [0.784, 9.171, 7.53], [3.167, 4.187, 8.652], [0.424, 7.778, 11.309], [0.134, 6.587, 12.384], [6.188, 0.344, 5.632], [8.029, 0.079, 7.478], [1.421, 7.861, 8.215], [10.067, 2.6, 10.433], [2.064, 2.247, 7.403], [4.922, 0.519, 7.985], [5.308, 4.19, 11.635], [10.311, 8.581, 6.393], [8.949, 4.845, 6.144], [3.718, 6.763, 8.85], [9.16, 4.949, 14.002], [6.376, 5.536, 15.423], [8.463, 4.601, 8.997], [4.087, 0.255, 9.323], [1.906, 10.106, 6.846], [2.13, 1.106, 6.27], [6.508, 1.462, 12.561], [5.07, 1.144, 6.485], [5.334, 5.141, 7.502], [4.631, 9.571, 13.246], [7.322, 0.256, 11.787], [6.078, 5.338, 12.448], [7.856, 6.006, 9.561], [7.746, 10.481, 5.872], [3.649, 1.097, 5.686], [9.071, 6.394, 5.638], [5.131, 4.799, 10.114], [3.19, 1.358, 15.554], [9.815, 1.931, 7.371], [0.899, 1.515, 5.271], [6.704, 10.151, 15.522], [9.45, 4.824, 7.701], [9.256, 0.728, 8.31], [8.181, 7.773, 7.798], [7.981, 8.925, 5.432], [5.264, 10.499, 10.38], [3.898, 3.765, 12.29], [8.751, 1.072, 5.155], [1.484, 9.869, 13.246], [7.262, 8.596, 10.115], [1.012, 2.871, 9.71], [0.621, 6.366, 15.038], [7.499, 9.348, 23.219], [3.725, 10.382, 19.542], [9.249, 6.764, 22.12], [5.747, 1.513, 22.117], [4.104, 6.776, 19.161], [5.747, 6.762, 22.121], [3.227, 4.36, 15.485], [7.486, 0.827, 19.422], [9.341, 1.39, 19.998], [1.358, 4.671, 16.055], [4.715, 8.717, 19.069], [2.246, 0.143, 23.588], [9.354, 0.545, 15.3], [0.502, 5.356, 21.641], [2.245, 6.611, 20.007], [0.498, 9.351, 23.22], [2.247, 6.763, 22.124], [0.495, 10.605, 21.636], [9.458, 4.173, 19.669], [4.536, 0.461, 17.666], [3.996, 10.6, 21.633], [0.498, 4.099, 23.222], [7.499, 2.626, 21.83], [2.246, 2.949, 23.645], [6.023, 6.757, 20.054], [7.576, 4.579, 19.645], [1.953, 9.493, 19.54], [9.321, 6.785, 19.945], [9.249, 8.2, 23.647], [2.602, 1.562, 20.029], [5.747, 0.141, 23.59], [7.644, 7.691, 19.212], [0.499, 7.881, 21.829], [0.714, 2.758, 15.914], [4.775, 4.777, 18.989], [9.246, 0.142, 23.594], [3.425, 3.375, 19.646], [9.249, 1.513, 22.119], [3.998, 9.349, 23.218], [10.614, 10.206, 19.413], [2.248, 8.203, 23.648], [7.171, 8.472, 17.488], [8.642, 9.45, 19.525], [7.5, 10.599, 21.634], [3.997, 7.875, 21.832], [5.574, 1.196, 20.044], [0.494, 0.977, 17.995], [8.028, 0.717, 17.525], [8.457, 9.294, 16.081], [0.497, 2.633, 21.827], [7.287, 1.583, 15.792], [7.612, 5.818, 18.112], [7.499, 7.876, 21.83], [9.245, 5.391, 23.591], [1.304, 7.95, 16.366], [4.418, 6.789, 17.23], [8.439, 3.206, 16.121], [5.748, 2.949, 23.644], [3.994, 5.348, 21.638], [0.512, 5.586, 19.261], [7.368, 2.836, 18.83], [7.495, 5.35, 21.636], [3.997, 2.626, 21.83], [5.746, 5.39, 23.594], [3.996, 4.098, 23.221], [9.249, 2.95, 23.647], [2.245, 1.515, 22.116], [1.674, 4.003, 19.305], [5.748, 8.2, 23.644], [7.498, 4.097, 23.219], [2.248, 5.392, 23.6], [1.088, 9.112, 14.635], [8.394, 5.464, 16.043], [4.933, 4.742, 16.71], [3.576, 2.873, 17.738], [0.556, 9.221, 12.062], [6.142, 2.728, 11.632], [10.281, 8.891, 17.22], [9.665, 2.722, 17.941], [5.171, 0.652, 13.221], [10.212, 4.842, 17.374], [1.138, 0.54, 15.984], [4.811, 8.517, 14.465], [5.648, 8.755, 12.18], [8.291, 7.605, 15.039], [1.696, 6.275, 17.47], [2.795, 2.819, 13.774], [9.737, 2.538, 14.018], [2.682, 9.215, 16.721], [4.988, 8.925, 16.686], [6.449, 6.912, 13.776]]}, "notes_on_the_results": {"known_limit": "Where our DFT code holds a lanthanide's 4f shell in the core, it uses pslibrary's PAW files with an added f projector. That projector was set by agreement with VASP, so a repeat in VASP isn't wholly independent. "}, "run_times": ["melt and quench of 2 cells with the learned potential PET-MAD, 64 runs (164 atoms): 1,967 to 5,433 s each on 4 vCPUs (AMD EPYC, Intel Xeon).", "r²SCAN relaxation in our DFT code, 128 runs (164 atoms): 155 to 978 s each on 16 vCPUs (AMD EPYC, Intel Xeon).", "HSE06 single point in our DFT code, 4 runs (164 atoms): 608 to 1,750 s each on 16 vCPUs (AMD EPYC, Intel Xeon)."]}